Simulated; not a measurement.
{"formula": "LaYMn2Si2C", "space_group": "Cm", "property": "magnetic ordering temperature, exchange couplings and magnons", "method": {"name": "r²SCAN linear response, with a classical Monte Carlo", "program": "The DFT code and UppASD 6.0.2"}, "notes": ["These values belong to the calculated collinear order, which may well not be the real one, and another order would have others.", "The spins are turned slightly, with all the electrons free to relax, and the energy is mapped on E = −Σ J e·e over pairs of unit vectors, so a positive J favours parallel spins.", "The Curie–Weiss temperature is much rougher than an ordering temperature, and can have the wrong sign where couplings compete.", "A coupling's neighbours are the number of such pairs that an atom of its first site has, on average.", "An element's sites are numbered as they come in the structure.", "The remaining notes are on the crystal's structure and ground state.", "r²SCAN can give a metal moments that are too large, or that the real one lacks, and can choose the wrong order."], "caution": "Some of these results are doubtful; see the notes after them.", "values": {"curie_temperature_K": 513, "mean_field_temperature_K": 975, "curie_weiss_temperature_K": -1060, "model_keeps_the_order": true, "magnon_bandwidth_meV": 186, "mean_spins_with_what_they_induce_μB": {"Mn1": 3.0, "Mn2": 2.98}, "chief_couplings": [{"pair": "Mn1–Mn2", "distance_Å": 2.9, "neighbours": 2, "spins": "opposed", "J_meV": -59.1}, {"pair": "Mn1–Mn2", "distance_Å": 3.83, "neighbours": 1, "spins": "opposed", "J_meV": -133.0}, {"pair": "Mn1–Mn2", "distance_Å": 5.4, "neighbours": 1, "spins": "opposed", "J_meV": -19.7}, {"pair": "Mn1–Mn2", "distance_Å": 5.56, "neighbours": 2, "spins": "opposed", "J_meV": 15.7}, {"pair": "Mn1–Mn2", "distance_Å": 6.53, "neighbours": 1, "spins": "opposed", "J_meV": -10.3}, {"pair": "Mn1–Mn1", "distance_Å": 4.04, "neighbours": 2, "spins": "parallel", "J_meV": 1.6}, {"pair": "Mn1–Mn1", "distance_Å": 5.91, "neighbours": 4, "spins": "parallel", "J_meV": -11.1}, {"pair": "Mn2–Mn2", "distance_Å": 4.04, "neighbours": 2, "spins": "parallel", "J_meV": -8.5}, {"pair": "Mn2–Mn2", "distance_Å": 5.91, "neighbours": 4, "spins": "parallel", "J_meV": -10.6}]}, "structure": {"cell": {"a": 11.115, "b": 4.036, "c": 7.163, "beta": 129.49}, "sites": [["La", "2a", 0, 0, 0], ["Y", "2a", 0.1315, 0, 0.5821], ["Mn", "2a", 0.3676, 0, 0.2101], ["Mn", "2a", 0.7712, 0, 0.381], ["Si", "2a", 0.4243, 0, 0.6033], ["Si", "2a", 0.7092, 0, -0.0236], ["C", "2a", 0.5742, 0, 0.3118]], "relaxed_in": "r²SCAN", "starting_structure": "a calculated one from the Open Quantum Materials Database"}, "ground_state": {"method": "r²SCAN", "program": "dft", "energy_above_hull_meV_per_atom": 25, "magnetic_order": "ferrimagnetic"}, "notes_on_the_results": {"notes": ["In this calculation it is a metal.", "All of one atom's couplings add up to: Mn1 +266, Mn2 +237 meV. In such a sum each counts as positive where it favours this order. The model fades them out between 12 and 24 Å, and each sum is of the faded ones, though the chief couplings are given whole. Couplings that aren't listed change these sums markedly. In the model, parallel spins lie 263 meV per spin above this order, with the structure held.", "In the model this order is stable against every small turn, so no spiral, canting or other order lies lower.", "Couplings that oppose this order cancel 36% of those that favour it. The Monte Carlo's figure is sensitive to errors in that share.", "The magnons are from linear spin-wave theory without anisotropy, and long waves travel at 76 km/s in the fastest direction and 33 in the slowest. The higher magnons would be broadened by the electrons' spin flips.", "The response is on a k-mesh of 756 points, with a smearing of 0.1 eV.", "A metal's distant couplings converge slowly. In our test on 142 metals of up to 16 atoms, by the force theorem, a k-mesh 1.5 times as fine, with the couplings faded out by 36 Å, changed the mean-field temperature by a median 1%. It changed those stiffnesses and magnon speeds that we would give as values by a median 3%, and one in ten by over 14%, and it reversed the order's stability against small turns in 9 of the metals.", "The remaining notes are on the crystal's structure and ground state.", "Its opposed Mn moments are equal, as in an antiferromagnet, and it counts as ferrimagnetic only because no symmetry relates their sites."]}, "run_times": {"this_property": ["r²SCAN single point (7 atoms, 144 k-points, spin-polarised, light settings): 16 s on 4 vCPUs (AMD EPYC).", "r²SCAN single point with exchange couplings (7 atoms, 756 k-points, spin-polarised): 4.4 min on 16 vCPUs (Intel Xeon).", "UppASD, classical Heisenberg Monte Carlo temperature scan with the model's ground state and spin waves (2 spins and 935 couplings per cell, supercells of some thousands of spins): 7.2 min on 2 vCPUs (AMD EPYC).", "Together these used 85 vCPU-minutes."]}}